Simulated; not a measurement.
{"material": "amorphous In₇₆Zn₂₄ oxide", "nominal_atomic_percent": {"In": 31.93, "O": 57.98, "Zn": 10.08}, "how_its_cells_were_made": "The learned potential PET-MAD-S 1.6 cooled 6 melts of about 100 atoms (starting temperature 3200 to 3700 K) at 70 to 80 K/ps, with its pressure corrected to DFT's, to 45% of their starting temperature, and then to 300 K in a few ps. VASP, in r²SCAN+rVV10 without spin, then relaxed each glass's atoms and volume at 0 K. Springs kept the hot anions from pairing. So fast a quench leaves more disorder than a real glass has, and the composition may really crystallise or unmix.", "cell": "Number 5 of 6. One cell's values scatter about the glass's.", "atoms_in_the_cell": {"In": 32, "O": 58, "Zn": 10}, "structure": {"method": "A learned potential's quench, last relaxed in r²SCAN+rVV10 by our DFT code.", "cubic_cell_side_angstrom": 10.97, "positions_angstrom": {"In": [[0.23, 3.1, 0.82], [10.32, 7.04, 6.33], [6.96, 6.8, 8.11], [6.86, 10.66, 0.07], [8.57, 4.75, 5.76], [10.0, 5.31, 9.02], [2.06, 5.63, 0.23], [8.29, 5.92, 2.76], [0.5, 5.55, 3.11], [4.36, 0.64, 5.17], [2.41, 2.92, 8.44], [4.4, 2.59, 0.01], [9.85, 9.37, 9.07], [4.25, 0.21, 8.39], [4.34, 8.68, 6.6], [9.67, 1.6, 8.67], [9.76, 10.4, 5.26], [7.34, 10.56, 7.76], [3.86, 10.78, 1.98], [5.18, 5.79, 2.44], [8.93, 2.67, 3.1], [4.36, 8.05, 10.42], [2.81, 5.59, 5.63], [1.69, 8.69, 4.73], [10.31, 8.62, 1.73], [0.33, 2.92, 5.83], [7.55, 4.05, 10.89], [1.11, 0.47, 3.15], [7.23, 10.05, 3.33], [1.75, 8.2, 8.38], [1.6, 10.97, 10.57], [3.07, 3.37, 3.24]], "O": [[6.13, 8.71, 0.32], [7.7, 1.65, 7.34], [6.83, 5.53, 1.17], [10.79, 9.7, 3.43], [3.13, 1.35, 9.75], [0.12, 8.88, 6.06], [3.02, 1.4, 3.77], [3.25, 1.45, 7.0], [5.62, 7.17, 6.43], [2.16, 1.03, 1.36], [5.39, 6.54, 9.39], [6.57, 7.1, 3.39], [4.69, 3.59, 1.9], [1.1, 10.2, 8.58], [5.37, 0.97, 1.09], [10.47, 4.97, 6.95], [3.1, 9.5, 0.39], [7.83, 8.71, 8.63], [9.86, 6.17, 4.35], [9.37, 2.92, 5.19], [10.83, 9.72, 0.05], [8.69, 0.13, 9.93], [5.79, 2.17, 4.55], [9.89, 4.37, 2.15], [10.51, 1.58, 2.18], [1.98, 6.75, 4.04], [2.43, 9.6, 3.02], [8.14, 5.97, 9.73], [2.64, 6.87, 9.66], [3.19, 4.52, 7.34], [0.41, 4.63, 10.35], [3.75, 6.7, 1.25], [1.74, 4.22, 1.86], [10.7, 7.43, 8.51], [6.75, 4.4, 6.8], [9.51, 10.74, 7.39], [1.52, 4.08, 4.64], [5.23, 10.39, 3.56], [2.52, 7.44, 6.58], [8.35, 0.77, 4.09], [0.02, 1.54, 10.41], [8.89, 7.29, 1.36], [7.68, 2.51, 1.42], [8.0, 9.23, 5.07], [8.29, 6.71, 6.49], [6.04, 0.33, 9.28], [0.51, 0.81, 5.22], [3.15, 4.07, 10.1], [5.52, 10.51, 6.64], [0.84, 7.04, 1.53], [2.93, 10.04, 5.79], [3.8, 9.14, 8.58], [8.29, 10.24, 1.58], [7.47, 4.32, 3.93], [0.58, 2.19, 7.73], [5.91, 3.4, 9.81], [8.82, 3.44, 9.26], [4.28, 4.89, 4.26]], "Zn": [[2.46, 8.1, 1.82], [1.55, 0.23, 6.87], [6.07, 2.28, 2.54], [7.36, 7.25, 0.15], [7.03, 7.57, 5.17], [5.8, 4.09, 5.16], [4.02, 5.4, 8.84], [7.51, 1.76, 5.49], [6.86, 3.11, 8.23], [9.69, 0.44, 0.69]]}}, "density": {"method": "The volume that VASP's r²SCAN+rVV10 gave after the learned potential's quench.", "known_error": "It was 4% from the measured density (root mean square) in 45 oxide glasses and dense films.", "g_per_cm3": 6.61}, "thermal_conductivity": {"method": "Calculated by the harmonic theory of Allen and Feldman, in r²SCAN+rVV10 without spin, by our plane-wave PAW DFT code. That relaxed the cell's atoms again at its volume, to 0.003 eV/Å, and found its force constants by perturbation theory, at 500 eV and Γ. They were interpolated to 4×4×4 wavevectors, with the long-ranged forces of the Born charges. A mode's diffusivity sums its couplings to the others by the heat flux, and we gave that sum's delta function a Gaussian's standard deviation of 0.97 meV, which is four spacings of the lower half of the modes. The modes have Bose–Einstein statistics, and the structure is frozen at every temperature. Anharmonicity, the long free paths of sound waves, any electrons' heat and a film's interfaces are left out.", "known_error": "It usually reads low, and it failed its check on films. For about 55 bulk oxide glasses at room temperature, it gave a median 0.8 of the measured value, and 0.65 to 1.1 for eight in ten. About a quarter of those were measured as diffusivities, which we multiplied by our own heat capacities. For 19 oxide and nitride films the median was 0.8 too, but that range was 0.5 to 1.6, and it predicted the changes between one laboratory's films no better than assuming none. In–Zn and In–Ga–Zn oxides read 0.45 to 0.75, and no oxide of Hf or Zr could be checked. Other temperatures are nearly unchecked, and the cold values can be much lower still, as Si₃N₄'s was at 100 K.", "at_300_k_w_per_m_k": 0.754, "along_x_y_and_z_at_300_k_w_per_m_k": [0.762, 0.715, 0.785], "by_temperature_w_per_m_k": {"100 K": 0.438, "150 K": 0.567, "200 K": 0.655, "250 K": 0.714, "300 K": 0.754, "400 K": 0.802, "500 K": 0.828, "600 K": 0.842}}, "dielectric_response": {"method": "Perturbation theory in r²SCAN+rVV10 by our DFT code, on a shifted 2×2×2 mesh, with the ions' part from the harmonic modes at Γ. One soft mode can dominate that part in a cell.", "known_error": "These weren't themselves checked against measurements. In 356 oxide cells both constants were a median 2% above those of a method in VASP, whose static constant erred by about 25% against measured oxides. That one was 1.6 to 1.8 times too high for five of nine films with much La or Zr, and only 0.4 to 0.6 of the four highest measured constants, those of Nb₂O₅, SrTa₂O₆, LaLuO₃ and a bismuth borate.", "electronic_dielectric_constant": 4.52, "static_dielectric_constant": 15.5, "mean_born_charges_e": {"In": 3.22, "O": -2.15, "Zn": 2.13}}, "run_times": ["r²SCAN+rVV10 relaxation, perturbation theory with a field and Allen–Feldman sums in our DFT code (100 atoms): 729 s on 16 vCPUs (AMD EPYC)."]}